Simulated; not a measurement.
{"material": "amorphous SiO₂/largely crystalline HfO₂ with an oxide layer of 75% Nb and 25% Ac", "family": "dipole layers between amorphous silica and largely crystalline hafnia", "design": {"dopant": "Ac", "codopant": "Nb", "share": 75}, "added_cations_1e14_per_cm2": {"Ac": 1.81, "Nb": 5.44}, "method": "Learned potentials made this structure. NEP89 quenched the two films, and PET-MAD relaxed them, and then, with every mass set to 25 u, melted the middle of the stack at 5000 K, held it at 3200 K for 4.5 ps, cooled it to 1400 K in 9 ps and then to 100 K, and relaxed it. r²SCAN at 500 eV (PAW, Γ point, dipole correction) then relaxed it for up to 12 steps, towards 0.12 eV/Å. Atoms tagged 0 stayed where the potentials put them, and those tagged 2 moved as one body. The undoped stacks' and crystalline oxides' values were calculated beforehand in the DFT code, with the same PAW files. A threshold shift is the vacuum step of a blank, which is the same stack with a layer of HfO₂, less this stack's.", "check_against_measurements": "This method missed its check: for six elements, differences between mean shifts were 0.32 V off, where 0.25 was allowed and predicting no change gives 0.44. That supports a large change's direction, and not its size. The other quantities are unchecked. No measured shift was compared for Ac. No measured shift was compared for Nb.", "limits": "There is no silicon channel, gate metal or fixed charge, and the layer was put at the interface by hand. The potentials have no explicit long-range electrostatics. PET-MAD's energies favour large dipoles more than r²SCAN's do, so it probably exaggerates differences between layers. The slab's free faces can set its gap. The melt's height is fixed by an assumed volume for each oxide, which the added thickness mostly repeats.", "note": "This is one small glass. Its step scatters from glass to glass by 0.6 to 1.2 V, depending on the layer, so only the mean of many is a prediction. A state's shares are as the DFT code divides it among the atoms, and another division would give other shares.", "zero_of_the_shifts": "The blank only adds HfO₂ to HfO₂, which should shift nothing, yet its vacuum step lies 0.26 ± 0.05 V from that of the stack with no layer, for an unknown cause. So the zero of these shifts is unsure by about that much, and those from the blank were mostly more negative than the measured ones. This layer's mean shift is negative from the blank and positive from the stack with no layer, so the calculation doesn't show which way it moves a threshold.", "threshold_shift_of_all_cells_V": {"mean": -0.181, "standard_error": 0.074, "cells": 128, "mean_from_the_stack_with_no_layer": 0.084}, "r2SCAN": {"vacuum_step_hafnia_less_silica_eV": -1.619, "slab_gap_eV": 3.343, "highest_filled_state_shares": {"O": 0.95, "Si": 0.03, "Hf": 0.0, "Nb": 0.0, "Ac": 0.02}, "lowest_empty_state_shares": {"O": 0.34, "Si": 0.0, "Hf": 0.08, "Nb": 0.57, "Ac": 0.0}, "threshold_shift_V": -0.222, "largest_force_left_eV_per_angstrom": 0.086, "dopants": {"Ac": {"effective_coordination_number": 6.09, "oxygen_bond_angstrom": 2.57, "share_of_its_oxygens_on_Si": 0.21, "share_of_its_oxygens_on_Hf": 0.64}, "Nb": {"effective_coordination_number": 4.91, "oxygen_bond_angstrom": 1.935, "share_of_its_oxygens_on_Si": 0.17, "share_of_its_oxygens_on_Hf": 0.66}}, "Si_O_Si_bridges": 45, "oxygens_on_one_Si": 6, "O_O_bonds": 0}, "structure_from_the_learned_potentials": {"cell_angstrom": [10.5, 10.5, 30.0], "elements": "O Si O Si O O Si Si O Si O Si O O O O Si O O O O Si Si O O O Si O O O O O Si O O O O Si O O O O Si O O Si Si Si O O O Si O O Si O O O O O O Si Si O O O O O Si Si Si Si O Hf O O Hf O O O Hf Hf O O O Hf O Hf O Hf O O Hf O O O O Hf O O O O O Hf Hf O O Hf Hf O O Hf Hf O Hf O O Hf O O O O O O O O Hf O Hf O Hf O O O O O O Hf O O O Hf Hf Hf O O Nb Ac O O Nb O O Nb O O Nb O Ac O O O O Nb O O O O Nb O", "tags": "00111000011111000101011110011001010101110110101111110011011000000000001111222222211212111121222212111111212122222222212111122221112212121111211111111111111111111111111111", "positions_angstrom": [[10.264, 2.8, 5.505], [2.263, 7.018, 7.05], [4.431, 5.727, 12.842], [4.39, 0.103, 13.769], [3.963, 7.797, 10.828], [3.798, 2.827, 8.295], [10.419, 5.594, 7.545], [8.931, 3.667, 6.014], [3.517, 6.931, 6.047], [5.059, 8.631, 11.669], [5.542, 1.9, 9.88], [4.212, 2.775, 9.819], [7.51, 5.643, 12.742], [5.22, 10.022, 10.869], [2.628, 7.058, 8.63], [5.298, 7.05, 7.87], [6.586, 6.3, 8.463], [3.383, 1.063, 12.934], [7.691, 7.498, 8.528], [8.791, 6.78, 10.773], [1.378, 5.684, 6.866], [0.314, 0.77, 12.426], [6.655, 2.217, 13.605], [9.117, 2.528, 10.031], [0.861, 0.04, 11.101], [4.754, 1.205, 6.353], [3.985, 2.627, 6.69], [7.578, 0.475, 10.242], [1.033, 2.226, 12.428], [5.816, 10.239, 8.324], [1.142, 0.468, 6.136], [4.511, 9.109, 13.139], [9.658, 3.0, 8.575], [5.761, 3.517, 13.942], [2.437, 2.69, 6.142], [3.086, 3.733, 12.671], [10.167, 6.987, 8.322], [7.296, 6.446, 11.38], [4.475, 4.217, 10.5], [5.853, 0.811, 13.7], [7.506, 3.908, 5.228], [1.33, 8.123, 10.562], [6.04, 0.368, 9.792], [3.308, 9.922, 7.446], [9.239, 0.923, 12.232], [5.055, 7.336, 6.283], [0.573, 9.431, 9.985], [9.056, 7.561, 9.381], [6.529, 5.816, 10.031], [7.277, 2.436, 12.104], [9.516, 9.05, 9.793], [3.64, 4.954, 11.663], [1.452, 8.335, 6.542], [1.031, 9.946, 8.542], [2.595, 7.208, 10.226], [2.961, 2.126, 10.611], [5.306, 8.948, 6.06], [2.435, 5.769, 10.977], [6.448, 7.823, 11.724], [5.923, 6.235, 5.418], [10.247, 4.506, 8.728], [1.723, 9.815, 7.12], [6.281, 4.722, 5.989], [6.855, 5.044, 7.478], [4.933, 3.802, 6.061], [8.547, 2.899, 7.397], [9.44, 5.187, 6.324], [0.447, 2.175, 7.99], [0.943, 2.064, 6.421], [4.836, 10.209, 7.018], [2.616, 2.235, 12.179], [8.295, 1.628, 11.121], [0.634, 5.328, 21.113], [9.411, 1.315, 20.601], [0.626, 6.337, 24.709], [0.62, 8.779, 24.77], [9.375, 2.391, 24.348], [2.371, 6.386, 22.75], [4.121, 6.336, 24.707], [2.372, 1.139, 22.766], [2.371, 7.632, 24.339], [4.108, 8.974, 19.252], [1.725, 0.945, 16.748], [9.372, 9.111, 22.957], [4.132, 7.674, 20.732], [5.874, 2.391, 24.348], [4.095, 10.477, 21.105], [5.862, 1.368, 20.666], [2.42, 10.263, 19.174], [2.318, 6.348, 20.594], [5.869, 6.39, 22.749], [6.057, 7.914, 19.012], [0.624, 4.973, 23.232], [2.372, 3.857, 22.951], [7.623, 8.779, 24.772], [0.623, 3.535, 24.767], [7.565, 0.036, 21.053], [9.372, 7.635, 24.34], [3.308, 2.343, 18.304], [5.776, 10.342, 19.29], [7.584, 7.831, 20.961], [5.289, 5.407, 15.809], [7.109, 7.267, 16.279], [9.286, 6.451, 20.559], [4.122, 10.225, 23.248], [0.752, 2.082, 19.692], [9.375, 6.387, 22.753], [4.2, 3.901, 19.401], [7.624, 10.227, 23.25], [5.874, 3.861, 22.953], [7.624, 1.093, 24.725], [2.373, 2.388, 24.348], [0.622, 10.225, 23.249], [9.376, 3.857, 22.949], [7.626, 4.973, 23.23], [0.626, 1.092, 24.725], [4.121, 8.777, 24.768], [7.748, 3.856, 19.208], [4.124, 1.091, 24.724], [7.595, 3.626, 17.125], [4.15, 5.182, 21.085], [7.789, 2.229, 14.791], [5.914, 2.781, 19.21], [5.874, 9.115, 22.961], [7.626, 3.536, 24.763], [5.873, 1.143, 22.766], [5.872, 7.633, 24.339], [2.167, 7.797, 19.112], [8.85, 8.136, 16.806], [7.797, 2.516, 20.832], [4.122, 4.973, 23.232], [2.372, 9.112, 22.957], [7.511, 5.216, 21.015], [9.373, 1.138, 22.767], [2.717, 5.209, 18.918], [7.621, 6.338, 24.703], [9.775, 1.304, 16.418], [2.477, 1.218, 20.64], [0.367, 7.83, 20.709], [4.006, 2.528, 20.885], [4.122, 3.534, 24.764], [5.551, 6.752, 17.33], [7.756, 1.664, 16.755], [5.935, 6.597, 20.682], [2.646, 5.494, 15.062], [3.563, 2.996, 15.437], [0.699, 9.982, 15.605], [1.462, 6.384, 16.901], [7.768, 9.915, 17.626], [3.808, 0.097, 15.287], [0.437, 2.171, 17.672], [8.961, 2.139, 18.639], [0.265, 9.012, 17.635], [7.559, 9.272, 19.458], [5.761, 5.357, 18.895], [1.677, 8.509, 15.522], [3.827, 1.603, 16.551], [4.084, 8.006, 17.423], [7.853, 5.066, 14.971], [9.442, 10.08, 19.595], [5.654, 1.468, 16.751], [0.768, 0.095, 13.81], [9.474, 9.324, 15.352], [0.756, 9.193, 19.472], [9.694, 6.465, 16.108], [0.685, 3.789, 17.058], [9.268, 5.108, 19.114], [0.76, 0.032, 21.146], [4.148, 4.688, 14.485], [8.768, 7.726, 18.833]]}, "structure_after_r2SCAN": {"cell_angstrom": [10.5, 10.5, 30.0], "elements": "O Si O Si O O Si Si O Si O Si O O O O Si O O O O Si Si O O O Si O O O O O Si O O O O Si O O O O Si O O Si Si Si O O O Si O O Si O O O O O O Si Si O O O O O Si Si Si Si O Hf O O Hf O O O Hf Hf O O O Hf O Hf O Hf O O Hf O O O O Hf O O O O O Hf Hf O O Hf Hf O O Hf Hf O Hf O O Hf O O O O O O O O Hf O Hf O Hf O O O O O O Hf O O O Hf Hf Hf O O Nb Ac O O Nb O O Nb O O Nb O Ac O O O O Nb O O O O Nb O", "tags": "00111000011111000101011110011001010101110110101111110011011000000000001111222222211212111121222212111111212122222222212111122221112212121111211111111111111111111111111111", "positions_angstrom": [[10.264, 2.8, 5.505], [2.263, 7.018, 7.05], [4.382, 5.669, 12.828], [4.304, 0.02, 13.674], [4.009, 7.692, 10.783], [3.798, 2.827, 8.295], [10.419, 5.594, 7.545], [8.931, 3.667, 6.014], [3.517, 6.931, 6.047], [5.07, 8.541, 11.647], [5.46, 1.838, 9.946], [4.162, 2.749, 9.823], [7.495, 5.505, 12.67], [5.259, 9.93, 10.858], [2.628, 7.058, 8.63], [5.298, 7.05, 7.87], [6.586, 6.3, 8.463], [3.305, 0.986, 12.837], [7.691, 7.498, 8.528], [8.786, 6.74, 10.753], [1.378, 5.684, 6.866], [0.254, 0.756, 12.386], [6.577, 2.116, 13.525], [9.112, 2.53, 10.027], [0.842, 0.066, 11.063], [4.754, 1.205, 6.353], [3.985, 2.627, 6.69], [7.576, 0.47, 10.162], [0.966, 2.213, 12.432], [5.816, 10.239, 8.324], [1.142, 0.468, 6.136], [4.438, 9.018, 13.076], [9.658, 3.0, 8.575], [5.676, 3.408, 13.861], [2.437, 2.69, 6.142], [3.034, 3.68, 12.622], [10.167, 6.987, 8.322], [7.297, 6.376, 11.36], [4.443, 4.196, 10.484], [5.771, 0.713, 13.6], [7.506, 3.908, 5.228], [1.377, 8.146, 10.581], [6.022, 0.338, 9.796], [3.308, 9.922, 7.446], [9.183, 0.886, 12.189], [5.055, 7.336, 6.283], [0.583, 9.421, 9.98], [9.057, 7.548, 9.382], [6.514, 5.789, 10.011], [7.214, 2.375, 12.043], [9.53, 9.024, 9.816], [3.591, 4.918, 11.64], [1.452, 8.335, 6.542], [1.031, 9.946, 8.542], [2.597, 7.179, 10.223], [2.865, 2.129, 10.558], [5.306, 8.948, 6.06], [2.385, 5.742, 10.963], [6.461, 7.748, 11.756], [5.923, 6.235, 5.418], [10.247, 4.506, 8.728], [1.723, 9.815, 7.12], [6.281, 4.722, 5.989], [6.855, 5.044, 7.478], [4.933, 3.802, 6.061], [8.547, 2.899, 7.397], [9.44, 5.187, 6.324], [0.447, 2.175, 7.99], [0.943, 2.064, 6.421], [4.836, 10.209, 7.018], [2.541, 2.193, 12.13], [8.264, 1.608, 11.073], [0.48, 5.204, 20.985], [9.263, 1.2, 20.474], [0.47, 6.205, 24.58], [0.464, 8.647, 24.642], [9.219, 2.259, 24.219], [2.215, 6.254, 22.622], [3.965, 6.204, 24.579], [2.216, 1.007, 22.638], [2.215, 7.5, 24.211], [3.941, 8.828, 19.133], [1.623, 0.81, 16.637], [9.216, 8.979, 22.828], [3.984, 7.532, 20.612], [5.718, 2.259, 24.219], [3.93, 10.335, 20.982], [5.712, 1.246, 20.545], [2.258, 10.13, 19.048], [2.176, 6.199, 20.464], [5.713, 6.258, 22.621], [5.897, 7.802, 18.9], [0.468, 4.842, 23.103], [2.216, 3.725, 22.822], [7.467, 8.647, 24.644], [0.467, 3.404, 24.638], [7.413, -0.098, 20.93], [9.216, 7.503, 24.212], [3.121, 2.234, 18.199], [5.611, 10.219, 19.18], [7.424, 7.701, 20.847], [5.203, 5.241, 15.778], [6.967, 7.188, 16.158], [9.116, 6.335, 20.426], [3.966, 10.094, 23.12], [0.614, 1.979, 19.61], [9.219, 6.255, 22.625], [4.054, 3.772, 19.28], [7.468, 10.095, 23.122], [5.718, 3.73, 22.824], [7.468, 0.962, 24.596], [2.217, 2.257, 24.22], [0.466, 10.094, 23.12], [9.22, 3.725, 22.82], [7.47, 4.841, 23.101], [0.47, 0.96, 24.596], [3.964, 8.645, 24.64], [7.6, 3.723, 19.096], [3.968, 0.959, 24.595], [7.453, 3.48, 17.034], [4.004, 5.04, 20.967], [7.702, 2.09, 14.714], [5.762, 2.658, 19.1], [5.718, 8.983, 22.832], [7.47, 3.404, 24.634], [5.717, 1.011, 22.638], [5.716, 7.501, 24.211], [2.014, 7.673, 19.029], [8.705, 8.056, 16.674], [7.629, 2.38, 20.731], [3.966, 4.841, 23.103], [2.215, 8.98, 22.829], [7.352, 5.082, 20.902], [9.217, 1.006, 22.639], [2.584, 5.09, 18.8], [7.465, 6.207, 24.574], [9.674, 1.168, 16.373], [2.333, 1.09, 20.512], [0.179, 7.717, 20.592], [3.855, 2.397, 20.769], [3.966, 3.402, 24.636], [5.427, 6.651, 17.211], [7.632, 1.528, 16.653], [5.784, 6.467, 20.555], [2.552, 5.341, 14.966], [3.471, 2.848, 15.319], [0.566, 9.884, 15.507], [1.373, 6.318, 16.772], [7.608, 9.821, 17.521], [3.708, -0.015, 15.182], [0.354, 2.061, 17.584], [8.835, 2.031, 18.554], [0.128, 8.874, 17.517], [7.4, 9.16, 19.335], [5.618, 5.241, 18.772], [1.536, 8.416, 15.372], [3.698, 1.466, 16.448], [3.911, 7.848, 17.315], [7.8, 4.96, 14.929], [9.289, 9.977, 19.46], [5.525, 1.324, 16.683], [0.691, 0.043, 13.746], [9.321, 9.263, 15.235], [0.587, 9.064, 19.357], [9.564, 6.395, 16.035], [0.548, 3.672, 16.951], [9.094, 5.003, 18.988], [0.611, -0.102, 21.018], [4.081, 4.566, 14.427], [8.601, 7.626, 18.713]]}, "run_times": ["melt and quench of 2 cells with the learned potential PET-MAD, 64 runs (170 atoms): 3,037 to 6,193 s each on 4 vCPUs (AMD EPYC, Intel Xeon).", "r²SCAN relaxation, 128 runs (170 atoms): 350 to 2,711 s each on 16 vCPUs (AMD EPYC, Intel Xeon).", "HSE06 single point, 4 runs (170 atoms): 1,071 to 3,193 s each on 16 vCPUs (AMD EPYC, Intel Xeon)."]}